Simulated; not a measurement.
{"title": "Ligand's substitution by a radical, on β-Si₃N₄(0001) with 6.0 NH₂ and 6.0 NH per nm²: first SiH₂I₂ binds at N–H and loses I as HI; and in this step the radical NH₂ replaces the grafted group's I, which leaves as a radical", "sort": "ligand's substitution by a radical", "process": "Steps of this sort occur in a plasma's half-cycle of atomic layer deposition. These molecules and this surface are one of many combinations that were calculated for comparison, and need not be a working process.", "equation": "N–SiH₂I* + NH₂ → N–SiH₂(NH₂)* + I", "notation": "A star marks what is bound to the surface. The atoms before a grafted atom count the surface's hydrogens that its ligands have taken, and it may be bonded to more.", "surface": "β-Si₃N₄(0001) with 6.0 NH₂ and 6.0 NH per nm², carrying the product of N–H* + SiH₂I₂ → N–SiH₂I* + HI. Its Si atom is bonded to one NH of the face's own", "molecules": ["SiH₂I₂, diiodosilane", "NH₂, amino radical"], "series": [{"series": "on β-Si₃N₄(0001) with 6.0 NH₂ and 6.0 NH per nm²: first SiH₂L₂ binds at N–H and loses L as HL; and in this step the radical NH₂ replaces the grafted group's L, which leaves as a radical", "what_changes": "the ligand L", "here": "I"}, {"series": "on β-Si₃N₄(0001) with 6.0 NH₂ and 6.0 NH per nm²: first SiH₂I₂ binds at N–H and loses I as HI; and in this step the radical NH₂ replaces the grafted group's L, which leaves as a radical", "what_changes": "which ligand L reacts", "here": "I"}, {"series": "on β-Si₃N₄(0001) with 6.0 NH₂ and 6.0 NH per nm²: first SiH₂I₂ binds at N–H and loses I as HI; and in this step the radical R replaces the grafted group's I, which leaves as a radical", "what_changes": "the radical R", "here": "NH₂"}], "method": {"slab": "The slab was cut from the bulk crystal, with five atomic planes. Its lowest layers are held at the bulk's places, and their cut bonds are capped with H. Its top was annealed with the learned potential PET-MAD-S 1.6, and r²SCAN+rVV10 then chose among several forms. The cell has r²SCAN+rVV10's own lattice constants. The crystal's own narrow channels run straight through the slab, to its held back. For this record DFT relaxed all but the 60 held atoms of the slab's 162 (Si₄₆N₆₉H₄₆I), in a periodic cell of 13.16 by 13.16 Å at 120° (1.50 nm²) that is 27.5 Å high. Any DFT that went into making the slab beforehand, as for its lattice constants, was done in our DFT code, another plane-wave PAW code.", "dft": "Plane-wave PAW DFT in VASP 6.6.1, with a cutoff of 500 eV, the Γ point alone, Gaussian smearing of 0.01 eV and a dipole correction. Each gas is one molecule in a box, at the same cutoff. The PAW datasets are VASP's H_GW, I, N_GW_new and Si, whose projectors are applied in real space on slabs. Structures were converged on r²SCAN+rVV10's own forces, to 0.03 eV/Å unless a doubt says otherwise, by our optimiser, in which a learned potential only chooses the next point. Each energy is then a single point from a fresh start, with its total moment held at a whole number. Where a closed shell on a slab had orbitals that polarise easily, or a narrow gap, a start with opposed moments was tried too, and a triplet if that won, if the gap was narrow or, in r²SCAN+rVV10, if one atom had filled and empty levels close together. A molecule with a small gap was tried at other total moments. Other methods began from r²SCAN+rVV10's moments, and on a slab kept an open shell's total. The lowest state is given, and that search can miss a lower one. The values in HSE06-D3(BJ), rev-vdW-DF2 and RPBE are such single points on r²SCAN+rVV10's structures, and not those methods' own minima or saddles. RPBE has no dispersion term, so can put a state that dispersion binds, as it does a large adsorbed molecule, far too high. Short launches in RPBE start each run, seed its spins, and print the charges of r²SCAN+rVV10's orbitals, which they then hold still. Their energies and forces, of which VASP can warn, aren't used.", "search": "Paths were searched with the potential PET-MAD (PET-MAD-S 1.6, learned from r²SCAN without spin), with D3(BJ) added. From 1 choice of reacting atoms it relaxed 160 poses with the bonds half made, tried to climb from 32 of them to saddles, and drove the bonds from 20 other starts, and found 20 paths, repeats included. One of the lowest paths was then tried in DFT. A lower path, or another reaction altogether, may exist. Any barrier between the gas and the path's start wasn't searched for in DFT.", "clusters": "A value “on a cluster” is the slab's in HSE06-D3(BJ), plus the named method's less HSE06-D3(BJ)'s on H6IN2Si, which is cut from each structure around the reacting atoms, with H on its 1 cut bonds. A gas is its own cluster. Those runs are PySCF's, all-electron and scalar-relativistic (X2C), with density fitting and no counterpoise correction. The functionals are in x2c-TZVPPall with added diffuse functions, and the VV10 and rVV10 terms are evaluated on densities that were converged without them. CCSD(T) is on restricted Hartree–Fock orbitals in x2c-TZVPPall, with a frozen core, and without the empty natural orbitals that MP2 and HSE06 hardly fill. MP2 adds those orbitals and the step to x2c-QZVPPall with diffuse functions, without extrapolating. Whatever the cluster leaves out, such as most of a molecule's binding by dispersion, stays the hybrid's. As a test of the cut, the change from r²SCAN+rVV10 to HSE06-D3(BJ) in the reaction energy differs by 0.10 eV between cluster and slab, or 11% of that value. In six other cases, ωB97M-V's values on a cluster lay a mean 0.07 eV (6%) from its values on the whole slab in our DFT code, mostly binding more, and 0.19 eV (25%) for one adsorption.", "zero_point_terms": "They are harmonic, from the vibrations of 9 atoms at and around the reacting bonds, with all the others held. Each is for r²SCAN+rVV10's own states, and needn't suit a method whose value is between others. DFT's are from central differences of 0.03 Å, which soften the turning of an X–H, so that a free H₂'s or HF's reads up to about 200i cm⁻¹. "}, "known_errors": ["This sort of step hasn't been checked against measurements. Where 17 of our saddles' energies from the gas were set against experiments, mostly for small molecules on silicon and metals, r²SCAN+rVV10 was off by 0.38 eV on average (70% of their mean size), and too low in 16. On the same structures the error was 0.30 eV (55%) in rev-vdW-DF2, 0.28 eV (51%) in RPBE. These checks, and any counts of repeated searches, are from calculations in our DFT code, another code. On our DFT code's structures for 81 cases, VASP's barriers and energies differed from that code's by a mean 0.016 eV in r²SCAN+rVV10 (1.4% of their mean size), by 0.009 eV or less in HSE06-D3(BJ) and RPBE (under 1%), and by 0.031 eV in rev-vdW-DF2 (3%). In the 38 quickest of 64 cases that were repeated whole, r²SCAN+rVV10's values differed by a median 0.013 eV (1%). But three of those searches ended with another path or site, and had values up to fourfold, or 1.5 eV, apart.", "In 97 random steps of this kind, searched with one potential, a second search with twice the tries found a path more than 0.1 eV lower, or one with no barrier, in 16, where barriers averaged 0.9 eV. Three slower ones hadn't ended, and neither search can find a mechanism that wasn't among its routes.", "In our DFT code, a finer k-mesh moved barriers and reaction energies by under 0.01 eV on average (under 1%), and by 0.17 eV at most.", "Energies are electronic ones, extrapolated to no smearing, with no zero-point, thermal or entropy terms and no spin–orbit coupling. They hold for this slab and coverage, and the slab's size wasn't varied for this case."], "doubts": ["Some of these results are doubtful; see the notes after them."], "reacting_bonds": {"site_and_mechanism": "at the grafted Si", "bonds_to_form": ["Si159–N163"], "bonds_to_break": ["Si159–I162"]}, "outcome": "No barrier was found along this path. DFT followed it downhill to the reacted state. It starts 0.11 eV below the reactants apart, with the gas's nearest atom 2.9 Å from one of the surface's. That took a rough scan of the bonds' lengths out of a shallow minimum, which rose by no more than 0.01 eV. The gas can also stay whole, as the adsorbed complex, and the barrier from that is unknown. The path's largest rise is from the path's end to the products apart.", "values": [{"quantity": "barrier from the path's start to its end", "definition": "No saddle was found, in r²SCAN+rVV10. The other methods didn't test that.", "eV": {"r²SCAN+rVV10": 0.0}}, {"quantity": "largest rise", "definition": "Each method's own largest rise from one state to a later one, between the reactants and the products, among the states that it calculated, but for the adsorbed complex. In r²SCAN+rVV10 it's from the path's end to the products apart.", "eV": {"r²SCAN+rVV10": 0.47, "CCSD(T) on a cluster": 0.27, "HSE06-D3(BJ)": 0.48, "rev-vdW-DF2": 0.53, "RPBE": 0.17, "ωB97M-V on a cluster": 0.34}, "agreement": "The slab's 3 methods with dispersion span 0.06 eV, or 13% of r²SCAN+rVV10's value.", "zero_point_term_to_add_eV": {"r²SCAN+rVV10": -0.01}}, {"quantity": "adsorption energy", "definition": "The energy of the adsorbed complex less that of the reactants apart. It's negative where the gas binds, before it reacts. Only places near the reacting sites were searched.", "eV": {"r²SCAN+rVV10": -0.25, "CCSD(T) on a cluster": null, "HSE06-D3(BJ)": -0.24, "rev-vdW-DF2": -0.25, "RPBE": -0.02, "ωB97M-V on a cluster": null}, "agreement": "The slab's 3 methods with dispersion agree on the sign, and span 0.01 eV, or 4% of r²SCAN+rVV10's value.", "zero_point_term_to_add_eV": {"r²SCAN+rVV10": 0.05}}, {"quantity": "reaction energy", "definition": "The energy of the products apart less that of the reactants apart. It's negative where the step releases energy. The surface after was relaxed from this path's end, and may not be in its lowest form.", "eV": {"r²SCAN+rVV10": -0.9, "CCSD(T) on a cluster": -1.01, "HSE06-D3(BJ)": -0.85, "rev-vdW-DF2": -0.98, "RPBE": -0.94, "ωB97M-V on a cluster": -1.1}, "agreement": "The slab's 3 methods with dispersion agree on the sign, and span 0.13 eV, or 14% of r²SCAN+rVV10's value. RPBE, without dispersion, has the same sign as r²SCAN+rVV10.", "zero_point_term_to_add_eV": {"r²SCAN+rVV10": 0.18}}, {"quantity": "reaction energy before anything leaves", "definition": "The energy of the path's end less that of the reactants apart.", "eV": {"r²SCAN+rVV10": -1.37, "CCSD(T) on a cluster": -1.28, "HSE06-D3(BJ)": -1.33, "rev-vdW-DF2": -1.51, "RPBE": -1.11, "ωB97M-V on a cluster": -1.44}, "agreement": "The slab's 3 methods with dispersion agree on the sign, and span 0.18 eV, or 13% of r²SCAN+rVV10's value. RPBE, without dispersion, has the same sign as r²SCAN+rVV10.", "zero_point_term_to_add_eV": {"r²SCAN+rVV10": 0.19}}, {"quantity": "desorption energy of what leaves", "definition": "The energy of the products apart less that of the path's end. It includes the surface's relaxation afterwards, and no barrier to it was searched for.", "eV": {"r²SCAN+rVV10": 0.47, "CCSD(T) on a cluster": 0.27, "HSE06-D3(BJ)": 0.48, "rev-vdW-DF2": 0.53, "RPBE": 0.17, "ωB97M-V on a cluster": 0.34}, "agreement": "The slab's 3 methods with dispersion agree on the sign, and span 0.06 eV, or 13% of r²SCAN+rVV10's value. RPBE, without dispersion, has the same sign as r²SCAN+rVV10.", "zero_point_term_to_add_eV": {"r²SCAN+rVV10": -0.01}}], "notes": ["A separate search over sites and conformers found no product of this equation alone that lies more than 0.05 eV below this path's.", "CCSD(T) on a cluster gave no energy for the adsorbed complex. That calculation wasn't run.", "ωB97M-V on a cluster gave no energy for the adsorbed complex. That calculation wasn't run.", "HSE06-D3(BJ)'s values, and any that build on them, are less sure for the path's end, where r²SCAN+rVV10's gap is under 0.3 eV, since exact exchange on so few k-points can open a false gap.", "HSE06-D3(BJ)'s exact exchange is on VASP's coarser grid (PRECFOCK = Fast). "], "states": {"about": "All of these are r²SCAN+rVV10's, unless a key names another method. An atom's number is its place in the cell, and a bonded neighbour is any atom within about 1.3 times the sum of the covalent radii, which at a saddle can be a mere contact. Energies count from the surface before the step, with any arriving gas far away. Stiff vibrations are the harmonic ones above 1300 cm⁻¹, of the atoms around the reacting bonds alone. An atom's moment is that within its Voronoi cell. A slab's gap and edges are those of the whole thin slab at its k-points, surface states and underside included, so they aren't the material's own. Where a molecule has no bound empty level, its LUMO is a state of its box. The dipole is the whole cell's, and is positive where its positive end is on top. Bader's charges are from VASP's smooth valence density, in basins that critic2 found, and in tests lay up to 0.23 e from those of our DFT code (about 6% of Si's, and 10% of H's). ", "in_order": [{"state": "the surface before the step", "is": "a minimum", "lengths_Å": {"Si159–I162": 2.5}, "stiff_vibrations_per_cm": [2228, 2238, 3247], "bonded_neighbours_Å": {"Si159": "H160 1.48, H161 1.48, N134 1.68, I162 2.50", "I162": "Si159 2.50"}, "bader_charges_e": {"Si159": 2.63, "I162": -0.62}, "gap_eV": {"r²SCAN+rVV10": 3.86, "HSE06-D3(BJ)": 4.44}, "band_edges_from_the_vacuum_eV": {"r²SCAN+rVV10": {"highest_filled": -4.8, "lowest_empty": -0.94}, "HSE06-D3(BJ)": {"highest_filled": -5.42, "lowest_empty": -0.97}}, "dipole_e_Å": 0.29}, {"state": "the arriving gas", "is": "a molecule of NH₂", "stiff_vibrations_per_cm": [1527, 3339, 3430], "bonded_neighbours_Å": {"N163": "H164 1.03, H165 1.03"}, "bader_charges_e": {"N163": -0.76}, "moments_muB": {"molecule": 1.0, "N163": 0.86}, "homo_lumo_gap_eV": {"r²SCAN+rVV10": 3.94, "HSE06-D3(BJ)": 5.16}}, {"state": "the adsorbed complex", "is": "a minimum off the path, the lowest that was found with the gas whole, which may lie at another site", "energy_eV": -0.25, "lengths_Å": {"N163–H146": 2.22, "H164–I162": 2.92}, "stiff_vibrations_per_cm": [1521, 2225, 2238, 3206, 3319, 3418], "bonded_neighbours_Å": {"H146": "N142 1.01", "I162": "Si159 2.51", "N163": "H165 1.03, H164 1.03", "H164": "N163 1.03"}, "bader_charges_e": {"H146": 0.47, "I162": -0.62, "N163": -0.82, "H164": 0.41, "sum over the atoms from the gas": -0.01}, "moments_muB": {"cell": 1.0, "N163": 0.83}, "gap_eV": {"r²SCAN+rVV10": 0.66, "HSE06-D3(BJ)": 1.67}, "dipole_e_Å": 0.55}, {"state": "the path's start", "is": "a minimum", "energy_eV": -0.11, "lengths_Å": {"Si159–N163": 3.32, "Si159–I162": 2.51}}, {"state": "the path's end", "is": "a minimum", "energy_eV": -1.37, "lengths_Å": {"Si159–N163": 1.77, "Si159–I162": 4.19}, "stiff_vibrations_per_cm": [1568, 2201, 2223, 3259, 3511, 3597], "bonded_neighbours_Å": {"Si159": "H160 1.48, H161 1.48, N134 1.69, N163 1.77", "I162": "none", "N163": "H164 1.01, H165 1.01, Si159 1.77"}, "bader_charges_e": {"Si159": 2.87, "I162": -0.22, "N163": -1.51}, "moments_muB": {"cell": 1.0, "I162": 0.68, "N163": 0.24}, "gap_eV": {"r²SCAN+rVV10": 0.11, "HSE06-D3(BJ)": 0.93}, "dipole_e_Å": 0.52}, {"state": "the surface after the step", "is": "a minimum", "lengths_Å": {"Si159–N163": 1.73}, "stiff_vibrations_per_cm": [1572, 2154, 2175, 3356, 3507, 3596], "bonded_neighbours_Å": {"Si159": "H160 1.49, H161 1.49, N134 1.70, N163 1.73", "N163": "H165 1.01, H164 1.01, Si159 1.73"}, "bader_charges_e": {"Si159": 2.88, "N163": -1.64}, "gap_eV": {"r²SCAN+rVV10": 3.77, "HSE06-D3(BJ)": 4.18}, "band_edges_from_the_vacuum_eV": {"r²SCAN+rVV10": {"highest_filled": -4.29, "lowest_empty": -0.53}, "HSE06-D3(BJ)": {"highest_filled": -4.91, "lowest_empty": -0.73}}, "dipole_e_Å": 0.71}, {"state": "the leaving gas", "is": "an atom of I", "bonded_neighbours_Å": {"I162": "none"}, "bader_charges_e": {"I162": 0.0}, "moments_muB": {"molecule": 1.0, "I162": 1.0}}]}, "structures": {"about": "Positions in Å of the reacting groups and the atoms that hold them, with the vacuum along +z. The slab is periodic in its plane, so two bonded atoms may be printed a cell apart. The minima and saddles are r²SCAN+rVV10's.", "the path's start": "N134 1.99 8.88 14.39; Si159 2.30 9.24 16.01; H160 3.27 10.35 16.17; H161 2.72 8.01 16.72; I162 0.28 10.05 17.26; N163 3.54 9.93 19.02; H164 2.69 10.33 19.45; H165 4.28 10.60 19.27", "the path's end": "N134 1.92 8.89 14.43; Si159 2.62 9.12 15.95; H160 3.67 10.16 15.91; H161 3.15 7.81 16.40; I162 -1.03 10.67 17.31; N163 1.58 9.67 17.27; H164 1.23 8.98 17.93; H165 1.88 10.49 17.79"}, "notes_on_the_results": {"doubts": ["Spin–orbit coupling, which is left out, lowers a free I atom much more than a bound one. So the products apart lie too high here, in every method."]}, "run_times": ["search for the lowest product with the learned potential PET-MAD and D3(BJ), 2 runs (164 to 165 atoms): 480 to 1,007 s each on 16 vCPUs (AMD EPYC, Intel Xeon).", "first guesses at the step's saddles with the learned potential PET-MAD and D3(BJ) (164 atoms): 903 s on 16 vCPUs (AMD EPYC).", "relaxations with a learned potential, and not DFT (162 atoms): 51 s on one shared H100.", "checks of the proposed structures with the learned potential PET-MAD and D3(BJ) (164 atoms): 40 s on 8 vCPUs (AMD EPYC).", "search for the step's paths with the learned potential PET-MAD and D3(BJ) (165 atoms): 3,783 s on 16 vCPUs (AMD EPYC).", "single points of a molecule or a capped cluster in HSE06-D3(BJ), ωB97M-V, r²SCAN+rVV10, in a triple-zeta basis, in PySCF, 5 runs (1 to 10 atoms): 10 to 205 s each on 8 vCPUs (AMD EPYC, Intel Xeon).", "CCSD(T) of a molecule or a capped cluster in a triple-zeta basis, with MP2 in a quadruple-zeta one, in PySCF, 4 runs (1 to 9 atoms): 12 to 31 s each on 8 vCPUs (AMD EPYC, Intel Xeon).", "CCSD(T) of a molecule or a capped cluster in a triple-zeta basis, with MP2 in a quadruple-zeta one, in PySCF (10 atoms): 234 s on 16 vCPUs (AMD EPYC)."]}